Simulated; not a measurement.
{"material": "amorphous Ga₀.₆Zr₀.₄O₁.₄₆N₀.₁₆ on monolayer WSe₂", "family": "amorphous insulators on monolayer channels", "design": {"channel": "WSe2", "host": "Ga", "guest": "Zr", "share": 0.4, "nitrogen": 0.1}, "what": "one periodic stack of amorphous Ga₀.₆Zr₀.₄O₁.₄₆N₀.₁₆ and monolayer WSe₂, with two interfaces", "formula": "Ga30W12Zr20H8N8O77Se24", "method": "A stack is periodic, with one perfect trigonal prismatic sheet of 12 formula units between the two faces of a film of the insulator. The film was melted and quenched alone by the learned potential PET-MAD, with every mass set to 25 u, and four hydrogens on each face, which extra anions balance (two H₂O in an oxide). Restraints kept it within 21 Å, the anions apart, and each hydrogen on an anion near its face. That potential, with D3's dispersion, laid the sheet on the film and set the stack's height. Then r²SCAN+rVV10 relaxed its atoms for up to about eight steps at Γ, and r²SCAN at one other k-point lined up the sheet and the film's middle by the potentials at their atoms. The insulator's edges are medians over 6 cells of the glass alone, which PET-MAD quenched and r²SCAN relaxed. They are from PBE0 with 1/ε∞ of exact exchange, in one snapshot of PET-MAD's zero-point and 300 K vibrations. The sheet is cut from the 2H crystal, as r²SCAN+rVV10 relaxes that. Its edges are the free sheet's in HSE06, each moved as spin–orbit coupling moves r²SCAN's. The code is our DFT code, but for the crystal, the spin–orbit shifts and the glass's ε∞, which are VASP's.", "check_against_measurements": {"summary": "This method failed its check, against 20 barriers for holes by photoemission on MoS₂ and WS₂ of one or more layers. A change of insulator was 1.31 eV off (root mean square), where 0.5 was allowed and predicting no change gives 1.28. The values were 1.0 eV off, and the worst, one each of TiO₂ and ZnO, 2.5 eV. Three changes of channel on silica were 0.95 eV off, against 0.57. Six conduction edges by internal photoemission were from 0.4 eV too low to 1.4 eV too high. These figures are from before hydrogen was tethered to the anions in the melt. The channel's gap, which the barrier for electrons subtracts, is unchecked, as are the density, the permittivity and the bonds.", "properties": {}}, "caveats": ["The barriers rest on the dipoles of the film's faces, which the potential and the assumed amount of hydrogen set, and the standard errors leave that out. The potential feels no long-range field, and nothing keeps a film unpolarised. So a stack's barriers are for the film's middle, between faces whose own can differ by 2 eV. An insulator that is grown on a sheet may meet it quite differently, and its screening of the sheet's gap isn't included.", "A stack has a gap if r²SCAN gives it over 0.3 eV at its one k-point. The others are averaged in, and the mean is unsound if they are the majority.", "By our own rule, a cell is partly crystallised if its cations' strongest Bragg peak is over half a perfect crystal's. Glassy ones have 0.15 to 0.4 of it, and some lie between.", "The hybrid's gaps of these glasses can miss those of real films by about 2 eV either way. Silica's is 9.9 eV against a measured 8.9 (Afanas'ev and Stesmans, 2000).", "The quick quench leaves defects in some films, such as molecules of water, or silicon with under four anions."], "this_stack": {"electron_barrier_ev": 0.287, "hole_barrier_ev": 2.828, "r2scan_gap_at_one_k_point_ev": 2.261}, "mean_of_all_stacks": {"electron_barrier_ev": 0.635, "hole_barrier_ev": 2.481, "percent_with_a_gap": 100.0}, "partly_crystallised": false, "strongest_bragg_peak_of_the_cations": 0.38, "closest_pair_across_without_hydrogen": {"atoms": "Se–O", "angstrom": 3.04}, "hydrogens_on_no_anion": 0, "oxygens_with_two_or_more_hydrogens": 1, "quench_ps": 14.4, "structure_from_learned_potential": {"lattice_angstrom": [[11.424, 0.0, 0.0], [-5.712, 9.894, 0.0], [0.0, 0.0, 24.334]], "sites_fractional": [["W", 0.1553, 0.6698, 0.0697], ["Se", 0.8224, 0.3355, 0.0016], ["Se", 0.8224, 0.3365, 0.1379], ["W", 0.3214, 0.0014, 0.0705], ["Se", 0.9885, 0.67, 0.0013], ["Se", 0.9877, 0.6688, 0.1378], ["W", 0.1563, 0.1704, 0.0713], ["Se", 0.8227, 0.8369, 0.0019], ["Se", 0.8214, 0.8358, 0.1388], ["W", 0.3218, 0.5034, 0.0704], ["Se", 0.9904, 0.1703, 0.003], ["Se", 0.9886, 0.17, 0.1391], ["W", 0.4886, 0.8362, 0.0698], ["Se", 0.1554, 0.5028, 0.0016], ["Se", 0.1554, 0.504, 0.1387], ["W", 0.4883, 0.3369, 0.0701], ["Se", 0.1561, 0.0031, 0.0033], ["Se", 0.1553, 0.0022, 0.1391], ["W", 0.6554, 0.6698, 0.0701], ["Se", 0.3214, 0.3368, 0.0024], ["Se", 0.3233, 0.3377, 0.1392], ["W", 0.8225, 0.0029, 0.0706], ["Se", 0.4887, 0.6693, 0.0016], ["Se", 0.4888, 0.6703, 0.138], ["W", 0.656, 0.1691, 0.0701], ["Se", 0.3223, 0.8365, 0.0013], ["Se", 0.322, 0.8354, 0.1385], ["W", 0.8218, 0.5027, 0.0696], ["Se", 0.4887, 0.1693, 0.0025], ["Se", 0.4876, 0.1688, 0.1375], ["W", 0.9882, 0.8359, 0.0704], ["Se", 0.6547, 0.5028, 0.0015], ["Se", 0.6554, 0.5029, 0.1383], ["W", 0.9895, 0.337, 0.0704], ["Se", 0.6569, 0.0029, 0.0019], ["Se", 0.6551, 0.0028, 0.1386], ["O", 0.2389, 0.7774, 0.5706], ["O", 0.1013, 0.8848, 0.4673], ["O", 0.4574, 0.2217, 0.6877], ["O", 0.1219, 0.5163, 0.6207], ["Ga", 0.4479, 0.6642, 0.5652], ["O", 0.5107, 0.8438, 0.5483], ["O", 0.2612, 0.3298, 0.6683], ["Ga", 0.1974, 0.508, 0.8008], ["O", 0.4467, 0.8963, 0.4386], ["O", 0.2904, 0.6904, 0.8158], ["Ga", 0.7807, 0.196, 0.544], ["O", 0.266, 0.8144, 0.3597], ["O", 0.8495, 0.3686, 0.3251], ["Ga", 0.6268, 0.9541, 0.3441], ["O", 0.0289, 0.4106, 0.8235], ["Zr", 0.0707, 0.3075, 0.6389], ["O", 0.2508, 0.2596, 0.3989], ["O", 0.2617, 0.1741, 0.4925], ["O", 0.1358, 0.5356, 0.3561], ["O", 0.8915, 0.0568, 0.887], ["Ga", 0.8869, 0.7695, 0.6092], ["N", 0.7971, 0.6656, 0.4616], ["O", 0.2593, 0.027, 0.3786], ["Ga", 0.9079, 0.1206, 0.4546], ["O", 0.6506, 0.2356, 0.2429], ["Zr", 0.4503, 0.3687, 0.3741], ["Zr", 0.6257, 0.9245, 0.474], ["O", 0.12, 0.2476, 0.5636], ["O", 0.2851, 0.528, 0.5382], ["Ga", 0.5981, 0.083, 0.7993], ["Ga", 0.4046, 0.099, 0.8682], ["Ga", 0.0611, 0.0623, 0.5844], ["Ga", 0.4265, 0.936, 0.5733], ["Ga", 0.2541, 0.6318, 0.6709], ["O", 0.4033, 0.9841, 0.6424], ["Ga", 0.9126, 0.0715, 0.7152], ["O", 0.4978, 0.1726, 0.8006], ["O", 0.1007, 0.0414, 0.8847], ["Ga", 0.1668, 0.5974, 0.5422], ["O", 0.4897, 0.7637, 0.3515], ["Ga", 0.6064, 0.601, 0.4746], ["Ga", 0.9872, 0.673, 0.7164], ["O", 0.2249, 0.7551, 0.7024], ["O", 0.2245, 0.959, 0.7342], ["O", 0.3644, 0.4634, 0.3279], ["Zr", 0.6551, 0.4121, 0.7317], ["O", 0.2256, 0.5034, 0.7235], ["O", 0.0877, 0.6791, 0.2679], ["O", 0.8699, 0.7976, 0.8355], ["Zr", 0.0924, 0.9466, 0.8057], ["N", 0.9712, 0.0014, 0.4262], ["Ga", 0.2009, 0.8962, 0.6545], ["O", 0.8125, 0.5923, 0.5767], ["O", 0.9508, 0.6763, 0.3497], ["Zr", 0.1652, 0.8837, 0.3108], ["Zr", 0.6229, 0.8238, 0.6759], ["Ga", 0.9236, 0.8502, 0.4763], ["O", 0.7456, 0.9282, 0.7395], ["Ga", 0.1653, 0.0653, 0.4308], ["Ga", 0.3594, 0.3163, 0.8302], ["Ga", 0.3638, 0.1295, 0.7488], ["Ga", 0.9957, 0.5511, 0.3258], ["O", 0.9399, 0.8955, 0.5519], ["O", 0.7832, 0.4436, 0.8034], ["O", 0.4235, 0.6769, 0.6404], ["O", 0.9692, 0.0943, 0.6434], ["O", 0.5638, 0.6011, 0.551], ["O", 0.684, 0.2356, 0.728], ["Ga", 0.4929, 0.1364, 0.2829], ["O", 0.3668, 0.0064, 0.517], ["Ga", 0.2122, 0.8423, 0.5017], ["O", 0.7576, 0.4423, 0.4102], ["O", 0.7765, 0.1368, 0.8069], ["Zr", 0.6086, 0.4803, 0.5993], ["N", 0.1941, 0.0415, 0.6188], ["Zr", 0.8177, 0.4901, 0.492], ["O", 0.6071, 0.8311, 0.8478], ["O", 0.5175, 0.1927, 0.4314], ["Ga", 0.2525, 0.8197, 0.7794], ["Ga", 0.4074, 0.003, 0.3912], ["Zr", 0.9279, 0.0209, 0.339], ["O", 0.0661, 0.2922, 0.4475], ["O", 0.199, 0.6853, 0.4712], ["N", 0.7468, 0.0703, 0.4061], ["O", 0.9649, 0.2542, 0.7148], ["O", 0.5968, 0.6719, 0.253], ["O", 0.5476, 0.0657, 0.8805], ["O", 0.2488, 0.1665, 0.7876], ["O", 0.4647, 0.9207, 0.7701], ["O", 0.5061, 0.686, 0.7411], ["N", 0.0493, 0.7404, 0.7873], ["O", 0.5511, 0.494, 0.6763], ["O", 0.2947, 0.5114, 0.4292], ["Zr", 0.9119, 0.4961, 0.6219], ["Zr", 0.8792, 0.3306, 0.7715], ["O", 0.2598, 0.9423, 0.8425], ["O", 0.7028, 0.3855, 0.6444], ["O", 0.6406, 0.3874, 0.5266], ["O", 0.3735, 0.2336, 0.8918], ["O", 0.9825, 0.023, 0.7728], ["N", 0.8007, 0.0554, 0.5183], ["Zr", 0.7076, 0.2391, 0.3964], ["N", 0.0155, 0.7388, 0.6449], ["O", 0.7919, 0.2943, 0.4777], ["Ga", 0.8633, 0.6373, 0.8083], ["O", 0.7935, 0.6155, 0.7344], ["O", 0.7491, 0.9325, 0.3037], ["Zr", 0.2468, 0.3546, 0.4875], ["O", 0.9386, 0.486, 0.7059], ["O", 0.9817, 0.5259, 0.538], ["N", 0.5566, 0.0725, 0.3411], ["O", 0.7391, 0.7729, 0.6375], ["Ga", 0.7918, 0.6131, 0.3856], ["O", 0.6172, 0.5726, 0.3658], ["O", 0.0261, 0.2171, 0.326], ["O", 0.4903, 0.278, 0.3192], ["O", 0.0302, 0.9461, 0.3053], ["O", 0.3187, 0.0025, 0.2652], ["Ga", 0.524, 0.6364, 0.32], ["O", 0.3194, 0.4488, 0.8123], ["O", 0.5975, 0.1429, 0.5666], ["Zr", 0.456, 0.2129, 0.5092], ["O", 0.8805, 0.2987, 0.6054], ["Ga", 0.4728, 0.7724, 0.799], ["O", 0.4664, 0.4195, 0.4628], ["O", 0.432, 0.3079, 0.5809], ["O", 0.6491, 0.0043, 0.6546], ["Zr", 0.3995, 0.4799, 0.7257], ["Zr", 0.169, 0.3742, 0.3657], ["Zr", 0.7959, 0.9278, 0.8237], ["Zr", 0.3136, 0.6952, 0.4035], ["O", 0.5884, 0.7453, 0.4567], ["Zr", 0.5977, 0.1461, 0.6532], ["Ga", 0.3183, 0.2132, 0.6388], ["O", 0.4979, 0.4055, 0.7758], ["H", 0.6474, 0.3104, 0.2262], ["H", 0.7966, 0.33, 0.291], ["H", 0.151, 0.666, 0.2463], ["H", 0.6626, 0.7676, 0.2536], ["H", 0.026, 0.0645, 0.8905], ["H", 0.5374, 0.9888, 0.901], ["H", 0.1903, 0.1171, 0.8948], ["H", 0.893, 0.1415, 0.8825]]}, "structure_after_r2scan": {"lattice_angstrom": [[11.424, 0.0, 0.0], [-5.712, 9.894, 0.0], [0.0, 0.0, 24.334]], "sites_fractional": [["W", 0.1609, 0.6959, 0.0709], ["Se", 0.8281, 0.3618, 0.0022], ["Se", 0.8285, 0.3638, 0.1392], ["W", 0.3274, 0.0279, 0.0721], ["Se", 0.9945, 0.6969, 0.0022], ["Se", 0.9932, 0.695, 0.1394], ["W", 0.1621, 0.1966, 0.0723], ["Se", 0.8278, 0.8624, 0.0028], ["Se", 0.8269, 0.8617, 0.1405], ["W", 0.3279, 0.5295, 0.0714], ["Se", 0.9958, 0.1962, 0.0036], ["Se", 0.9942, 0.1959, 0.1405], ["W", 0.4944, 0.8622, 0.071], ["Se", 0.1612, 0.5291, 0.0025], ["Se", 0.1612, 0.5299, 0.14], ["W", 0.4939, 0.363, 0.0709], ["Se", 0.1623, 0.0294, 0.0045], ["Se", 0.1609, 0.0285, 0.141], ["W", 0.6609, 0.6956, 0.0713], ["Se", 0.3269, 0.3628, 0.0028], ["Se", 0.3291, 0.3639, 0.1406], ["W", 0.8279, 0.0285, 0.0716], ["Se", 0.4943, 0.6955, 0.0023], ["Se", 0.4945, 0.6965, 0.1398], ["W", 0.6616, 0.1955, 0.0713], ["Se", 0.3278, 0.8628, 0.0024], ["Se", 0.3278, 0.861, 0.1401], ["W", 0.8274, 0.5291, 0.0704], ["Se", 0.4941, 0.1948, 0.0032], ["Se", 0.4936, 0.1961, 0.1392], ["W", 0.9938, 0.8624, 0.0717], ["Se", 0.6604, 0.5292, 0.002], ["Se", 0.6613, 0.5288, 0.1397], ["W", 0.9949, 0.3629, 0.0714], ["Se", 0.6624, 0.029, 0.0028], ["Se", 0.6608, 0.0287, 0.1401], ["O", 0.2389, 0.7694, 0.5703], ["O", 0.1005, 0.8762, 0.4672], ["O", 0.4542, 0.2166, 0.6877], ["O", 0.1197, 0.5108, 0.6204], ["Ga", 0.4467, 0.6562, 0.565], ["O", 0.5103, 0.8369, 0.5493], ["O", 0.2597, 0.3266, 0.6676], ["Ga", 0.1958, 0.5059, 0.8002], ["O", 0.4468, 0.8894, 0.4392], ["O", 0.2891, 0.6883, 0.8145], ["Ga", 0.7797, 0.189, 0.5435], ["O", 0.2666, 0.8061, 0.3593], ["O", 0.8509, 0.3597, 0.3264], ["Ga", 0.6272, 0.945, 0.3451], ["O", 0.0269, 0.41, 0.8224], ["Zr", 0.0703, 0.3032, 0.6383], ["O", 0.2526, 0.2515, 0.3987], ["O", 0.2583, 0.1652, 0.4925], ["O", 0.1369, 0.5269, 0.3565], ["O", 0.8861, 0.05, 0.8879], ["Ga", 0.8847, 0.7625, 0.6086], ["N", 0.796, 0.6571, 0.4614], ["O", 0.2584, 0.0181, 0.3781], ["Ga", 0.9064, 0.1129, 0.4534], ["O", 0.6593, 0.2185, 0.2449], ["Zr", 0.4526, 0.3572, 0.3751], ["Zr", 0.6243, 0.9178, 0.4755], ["O", 0.1177, 0.2414, 0.5634], ["O", 0.2839, 0.5205, 0.5378], ["Ga", 0.5964, 0.0826, 0.7977], ["Ga", 0.4022, 0.0964, 0.8679], ["Ga", 0.0553, 0.0552, 0.5837], ["Ga", 0.4245, 0.9283, 0.5735], ["Ga", 0.252, 0.6283, 0.6701], ["O", 0.3994, 0.9808, 0.6414], ["Ga", 0.9099, 0.067, 0.7146], ["O", 0.4945, 0.1708, 0.7999], ["O", 0.0951, 0.0342, 0.8839], ["Ga", 0.165, 0.5892, 0.5417], ["O", 0.4888, 0.754, 0.352], ["Ga", 0.6049, 0.5936, 0.4732], ["Ga", 0.9843, 0.6673, 0.7157], ["O", 0.2244, 0.7522, 0.702], ["O", 0.2193, 0.9547, 0.7334], ["O", 0.3651, 0.4521, 0.3285], ["Zr", 0.6502, 0.4057, 0.7321], ["O", 0.2234, 0.5003, 0.7229], ["O", 0.0886, 0.6692, 0.268], ["O", 0.8655, 0.7927, 0.8339], ["Zr", 0.089, 0.9424, 0.8051], ["N", 0.9702, 0.9928, 0.4252], ["Ga", 0.1971, 0.8912, 0.6545], ["O", 0.8089, 0.5843, 0.5771], ["O", 0.9509, 0.6657, 0.3508], ["Zr", 0.169, 0.8753, 0.3088], ["Zr", 0.6216, 0.8199, 0.6748], ["Ga", 0.9232, 0.8418, 0.4755], ["O", 0.7429, 0.9239, 0.7386], ["Ga", 0.1645, 0.0569, 0.43], ["Ga", 0.3552, 0.3125, 0.8299], ["Ga", 0.359, 0.1244, 0.7486], ["Ga", 0.9973, 0.5429, 0.326], ["O", 0.9376, 0.8879, 0.551], ["O", 0.7801, 0.4387, 0.8024], ["O", 0.4211, 0.6701, 0.64], ["O", 0.9659, 0.0904, 0.6427], ["O", 0.563, 0.5942, 0.5504], ["O", 0.6795, 0.2288, 0.7284], ["Ga", 0.498, 0.1296, 0.2828], ["O", 0.365, 0.999, 0.5172], ["Ga", 0.2123, 0.8341, 0.5011], ["O", 0.7517, 0.4328, 0.41], ["O", 0.7745, 0.1335, 0.8061], ["Zr", 0.6052, 0.472, 0.5992], ["N", 0.1878, 0.0352, 0.6195], ["Zr", 0.8146, 0.4813, 0.4918], ["O", 0.6041, 0.8269, 0.8461], ["O", 0.5136, 0.1864, 0.431], ["Ga", 0.2482, 0.8154, 0.779], ["Ga", 0.406, 0.9941, 0.3912], ["Zr", 0.9306, 0.0107, 0.3375], ["O", 0.0663, 0.2835, 0.4466], ["O", 0.1993, 0.6776, 0.4709], ["N", 0.7449, 0.063, 0.4067], ["O", 0.963, 0.2501, 0.7139], ["O", 0.5994, 0.6606, 0.2544], ["O", 0.5455, 0.0649, 0.8791], ["O", 0.2448, 0.1633, 0.7866], ["O", 0.4633, 0.9196, 0.7687], ["O", 0.5045, 0.6834, 0.74], ["N", 0.0462, 0.7357, 0.7864], ["O", 0.5479, 0.4887, 0.6757], ["O", 0.2949, 0.5031, 0.4288], ["Zr", 0.9086, 0.4893, 0.6216], ["Zr", 0.8778, 0.3263, 0.771], ["O", 0.2581, 0.9404, 0.8408], ["O", 0.6992, 0.3775, 0.6443], ["O", 0.6386, 0.3788, 0.5269], ["O", 0.3652, 0.2268, 0.8914], ["O", 0.9791, 0.0189, 0.7726], ["N", 0.8018, 0.0492, 0.5184], ["Zr", 0.7049, 0.2312, 0.3953], ["N", 0.0139, 0.7328, 0.6442], ["O", 0.7903, 0.2869, 0.4769], ["Ga", 0.86, 0.6329, 0.8076], ["O", 0.7908, 0.609, 0.7332], ["O", 0.7491, 0.9203, 0.3055], ["Zr", 0.2456, 0.347, 0.4871], ["O", 0.9373, 0.4809, 0.7051], ["O", 0.9807, 0.5224, 0.5373], ["N", 0.555, 0.0621, 0.342], ["O", 0.7379, 0.7682, 0.6371], ["Ga", 0.7907, 0.6044, 0.3852], ["O", 0.6147, 0.5641, 0.3683], ["O", 0.0281, 0.2074, 0.3258], ["O", 0.5011, 0.2734, 0.3199], ["O", 0.0329, 0.9361, 0.3043], ["O", 0.3234, 0.998, 0.2651], ["Ga", 0.5224, 0.6257, 0.3205], ["O", 0.3159, 0.4449, 0.8107], ["O", 0.5957, 0.1353, 0.566], ["Zr", 0.4535, 0.2052, 0.5092], ["O", 0.8792, 0.295, 0.6041], ["Ga", 0.471, 0.7714, 0.7972], ["O", 0.4653, 0.4107, 0.4636], ["O", 0.4281, 0.3001, 0.5807], ["O", 0.645, 0.9999, 0.654], ["Zr", 0.3971, 0.4771, 0.7252], ["Zr", 0.1705, 0.3655, 0.3647], ["Zr", 0.7926, 0.9243, 0.8236], ["Zr", 0.3135, 0.6866, 0.4032], ["O", 0.5899, 0.7404, 0.4567], ["Zr", 0.5932, 0.1414, 0.6529], ["Ga", 0.3142, 0.2072, 0.6389], ["O", 0.4951, 0.403, 0.7759], ["H", 0.6625, 0.2898, 0.2227], ["H", 0.803, 0.3182, 0.2915], ["H", 0.1471, 0.6532, 0.2444], ["H", 0.6643, 0.7568, 0.2545], ["H", 0.0197, 0.0559, 0.8915], ["H", 0.5407, 0.993, 0.9016], ["H", 0.1846, 0.1089, 0.8951], ["H", 0.8886, 0.1357, 0.8868]]}, "definitions": "The barrier for holes is the channel's valence edge less the insulator's, and that for electrons is the insulator's conduction edge less the channel's. By our own rule, the glass's valence edge passes over one filled level for every 20 anions, which in oxides usually puts it 0.2 to 0.7 eV under the highest, and with nitrogen can put it further. Its conduction edge passes over up to as many empty levels that are spread over fewer than ten atoms.", "run_times": ["r²SCAN and HSE06 on the channel in our DFT code, 2 runs (3 to 12 atoms): 24 to 45 s each on 16 vCPUs (AMD EPYC, Intel Xeon).", "melt, quench and vibrations of the glass with PET-MAD, 6 runs (118 atoms): 2,119 to 3,354 s each on 4 vCPUs (AMD EPYC).", "r²SCAN relaxation of the glass in our DFT code, 6 runs (118 atoms): 194 to 654 s each on 16 vCPUs (AMD EPYC).", "levels of the glass in our DFT code, once with HSE06 and twice with dielectric-dependent PBE0, 6 runs (118 atoms): 356 to 758 s each on 16 vCPUs (AMD EPYC, Intel Xeon).", "melt and quench of the film with PET-MAD, 16 runs (143 atoms): 2,160 to 3,757 s each on 4 vCPUs (AMD EPYC).", "relaxation of the sheet on the film with PET-MAD and D3, 16 runs (179 atoms): 588 to 1,234 s each on 4 vCPUs (AMD EPYC).", "r²SCAN+rVV10 relaxation of the stack in our DFT code, 16 runs (179 atoms): 93 to 148 s each on 16 vCPUs (AMD EPYC, Intel Xeon)."]}